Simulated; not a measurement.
{"formula": "ZnAs", "space_group": "Pbca", "property": "relaxed structure and ground state", "method": {"name": "r²SCAN+D3", "program": "dft", "in_general": "The crystal is relaxed with density functional theory in a plane-wave PAW code, using r²SCAN+D3, with spin. That is r²SCAN, a meta-GGA functional, with the D3(BJ) correction for dispersion forces. DFT starts from a learned potential's guess (PET-MAD or PET-OMat) where that lies near the starting structure, and from the starting structure too where the guess goes far. A few collinear magnetic orders are tried wherever a moment survives, and the relaxation keeps the starting symmetry unless such an order lowers it. All this is at 0 K, for perfectly ordered crystals, without zero-point energy, spin–orbit coupling or a Hubbard U. D3 adds an attraction between pairs of atoms, whose strength goes by their elements and their numbers of neighbours. It is used with Becke–Johnson damping and without its three-body term. D4 has one, but its pair terms differ too, since they depend on charges and have other fitted numbers. In the binding between layers, chains or molecules, that difference outweighed the triples in about half of 38 crystals that we compared. For some elements the pairs' strength can change abruptly with the number of neighbours, which put steps of up to 75 meV per atom in the energies of their measured crystals as we scaled the cells. Such steps turned up with Cr, Mn, Fe, Co, Ni, Ge, Mo, Tc, Ru, Pd, In, Sn, W, Re, Tl and Pb, though seldom with some of them."}, "values": {"volume_Å3_per_atom": 19.02, "density_g_per_cm3": 6.12, "formation_energy_eV_per_atom": -0.191, "band_gap_eV": 0.63, "least_direct_gap_eV": 1.07, "magnetic_order": "none"}, "structure": {"cell": {"a": 5.634, "b": 7.196, "c": 7.509}, "sites": [["Zn", "8c", 0.0365, 0.1151, 0.1334], ["As", "8c", 0.1373, 0.5742, 0.8988]], "relaxed_in": "r²SCAN+D3", "starting_structure": "a measured one from the Crystallography Open Database", "before_relaxation": {"space_group": "Pbca", "cell": {"a": 5.673, "b": 7.275, "c": 7.557}, "sites": [["Zn", "8c", 0.0414, 0.1202, 0.1355], ["As", "8c", 0.1382, 0.5727, 0.8992]]}}, "measured": ["Measured at 300 K: a = 5.673 Å, b = 7.275 Å and c = 7.557 Å (Fischer et al., Inorganic Chemistry, 2014; COD 4340532). The relaxed volume is 2.4% smaller. In the measured cell, the relaxed fractional coordinates put every atom within 0.05 Å of its measured place."], "notes_on_the_results": {"notes": ["Relaxed ZnAs: space group Pbca, 16 atoms in the primitive cell, 19.02 Å³ per atom, 6.12 g/cm³", "Neighbours: Zn has 4 As at 2.45 to 2.64 Å and 1 Zn at 2.63 Å [ZnAs₄, with angles of 89 to 132°]. As has 1 As at 2.42 Å and 4 Zn at 2.45 to 2.64 Å.", "Formation energy: −0.191 eV per atom, from hcp Zn (space group P6_3/mmc) and grey As (space group R-3m).", "Magnetism: no moments survive from a start with parallel spins.", "Band gap (r²SCAN+D3): 0.63 eV, indirect, from a point near k = (0.45, 0, 0) to a point near k = (0.28, 0.24, 0.12). The least direct gap is 1.07 eV, at a point near k = (0.32, 0.17, 0.08). Here k is in the reciprocal axes of the conventional cell."]}, "run_times": {"this_calculation": ["r²SCAN+D3 single point, 3 runs (16 atoms): from 11 s (120 k-points) to 25 s (128 k-points) on 4 vCPUs (AMD EPYC), summing to 48 s.", "r²SCAN+D3 relaxation (16 atoms, 72 k-points, 6 steps): 28 s on 16 vCPUs (Intel Xeon).", "r²SCAN+D3 single point with band energies, 3 runs (16 atoms, 72 k-points): from 6 s (bands at 45 k-points) to 38 s (bands at 104 k-points) on 16 vCPUs, summing to 54 s.", "r²SCAN+D3 single point with band energies, 2 runs (16 atoms, 72 k-points, bands at 15 k-points): 12 s each on 4 vCPUs (AMD EPYC).", "s-dftd3, D3 dispersion energies at several volumes (16 atoms): 1 s on 4 vCPUs (AMD EPYC).", "Together these used 27 vCPU-minutes."]}}